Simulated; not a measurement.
{"formula": "MoF5", "space_group": "C2/m", "property": "relaxed structure and ground state", "method": {"name": "r²SCAN-L", "program": "VASP 6.6.1", "in_general": "The crystal is relaxed with density functional theory in VASP, a plane-wave PAW code, using r²SCAN-L, a meta-GGA functional that takes the density's Laplacian in place of the orbitals' kinetic energy, with spin. DFT starts from a learned potential's guess (PET-MAD or PET-OMat) where that lies near the starting structure, and from the starting structure too where the guess goes far. A few collinear magnetic orders are tried wherever a moment survives, and the relaxation keeps the starting symmetry unless such an order lowers it. All this is at 0 K, for perfectly ordered crystals, without zero-point energy, spin–orbit coupling, a Hubbard U or long-range dispersion forces. VASP gives the energies, forces and stresses, and our own optimiser moves the atoms and the cell, with the stress corrected for the finite cutoff. With moments it converges badly in VASP at these settings. In our tests on 16 small magnets a tenth of its runs failed, and only four crystals had a result after four or more hours on 16 CPUs. Four elements that it doesn't take here converged in it to energies that seem too low by over 0.1 eV per atom, and a compound could do the same.", "caveats": ["In our tests this functional took one or more elements, which it isn't run on, to energies that seem too low by over 0.1 eV per atom. A compound could do the same."]}, "structure": {"cell": {"a": 9.572, "b": 14.315, "c": 5.126, "beta": 96.84}, "sites": [["Mo", "4g", 0, 0.2045, 0], ["Mo", "4i", 0.2592, 0, 0.7499], ["F", "4i", 0.1341, 0, 0.4526], ["F", "4i", 0.335, 0, 0.0935], ["F", "8j", 0.1054, 0.1857, 0.3157], ["F", "8j", 0.1167, 0.2932, 0.8795], ["F", "8j", 0.1271, 0.1015, 0.8722], ["F", "8j", 0.1274, 0.4069, 0.3565]], "relaxed_in": "r²SCAN-L", "starting_structure": "a calculated one from the Materials Project", "before_relaxation": {"space_group": "C2/m", "cell": {"a": 9.505, "b": 14.109, "c": 5.052, "beta": 96.62}, "sites": [["Mo", "4g", 0, 0.2069, 0], ["Mo", "4i", 0.2596, 0, 0.7422], ["F", "4i", 0.1328, 0, 0.4434], ["F", "4i", 0.3372, 0, 0.0886], ["F", "8j", 0.1055, 0.1878, 0.3192], ["F", "8j", 0.1186, 0.2966, 0.8807], ["F", "8j", 0.1272, 0.1024, 0.8696], ["F", "8j", 0.1272, 0.4053, 0.3667]]}}, "values": {"volume_Å3_per_atom": 14.53, "density_g_per_cm3": 3.64, "formation_energy_eV_per_atom": -2.576, "band_gap_eV": 0.66, "least_direct_gap_eV": 0.66, "magnetic_order": "antiferromagnetic", "net_spin_moment_μB_per_formula_unit": 0.0, "largest_atomic_spin_moment_μB": 0.46}, "notes_on_the_results": {"notes": ["Relaxed MoF₅: space group C2/m, 24 atoms in the primitive cell, 14.53 Å³ per atom, 3.64 g/cm³", "Neighbours: Mo1 and Mo2 have 6 F (4 at 1.82 to 1.85 and 2 at 2.07 Å) [MoF₆ octahedron, uneven bonds, angles 84 to 96°]. F1, F2, F3, F4 and F6 have 1 Mo at 1.82 to 1.85 Å. F5 has 2 Mo at 2.07 Å (178° apart).", "The strongest bonds, judged by their lengths, form separate Mo₄F₂₀ groups, and the shortest contact between those is F–F at 2.67 Å.", "Formation energy: −2.576 eV per atom, from bcc Mo (space group Im-3m) and F₂ molecules.", "Magnetism: antiferromagnetic, with no net moment. Spins are opposed in all of the Mo1–Mo2 pairs at 4.14 Å and in half at 4.91 Å. The pairs that F bridges at over 140° are Mo–F–Mo at 4.14 Å (178°), all opposed. The moments within atomic spheres, whose radii are about 0.4 of each atom's shortest bond and so grow with it, are Mo1 ±0.46, Mo2 ±0.46, F4 ±0.06, F6 ±0.06 μB.", "This is the lowest state found from 15 collinear starts. On the structure to which parallel spins first relaxed, rougher runs with fewer k-points give the states these energies in meV per Mo, by the share of pairs that are opposed: this order (all of Mo1–Mo2 at 4.14 Å, half at 4.91 Å and all of Mo1–Mo1 at 5.13 Å), −50; half of Mo1–Mo2 at 4.14 Å, all at 4.91 Å and all of Mo1–Mo1 at 5.13 Å, −36; all of Mo1–Mo2 at 4.14 Å, all at 4.91 Å and all of Mo1–Mo1 at 5.13 Å, −29; parallel, 0. With the full k-points, this state lies 30 meV per Mo below parallel spins. Relaxing this state failed or led to another, so its structure is not its own minimum. The list leaves out further states, from −29 up.", "Band gap (r²SCAN-L): 0.66 eV, direct. That is in the zone of the magnetic cell, which is twice as large as the crystal's primitive cell and folds its bands."]}, "run_times": {"this_calculation": ["VASP, r²SCAN-L single point, 2 runs (24 atoms, light settings): 8.8 min (16 k-points, spin-polarised) and 13 min (36 k-points) on 4 vCPUs.", "VASP, r²SCAN-L single point, 18 runs (spin-polarised): from 3.6 min (24 atoms, 36 k-points, light settings) to 43 min (48 atoms, 24 k-points, light settings) on 16 vCPUs, summing to 4.8 h.", "VASP, r²SCAN-L single point, 2 runs (48 atoms, 36 k-points, spin-polarised): 90 min to 2.5 h each on 32 vCPUs (AMD EPYC).", "The learned potential PET-OMat, finite-difference Hessian to precondition DFT's relaxation, 3 runs: from 11 s (24 atoms) to 18 s (48 atoms) on 4 vCPUs (AMD EPYC), summing to 40 s.", "VASP, r²SCAN-L relaxation, 2 runs (24 atoms, spin-polarised): 42 min (72 k-points, 4 steps) and 2.5 h (36 k-points, 12 steps) on 32 vCPUs (AMD EPYC).", "VASP, r²SCAN-L relaxation, unfinished, 2 runs (48 atoms, 18 k-points, spin-polarised): 10 h each on 32 vCPUs (AMD EPYC).", "VASP, r²SCAN-L single point with band energies (48 atoms, 36 k-points, bands at 245 k-points, spin-polarised): 7.0 h on 32 vCPUs (AMD EPYC).", "Together these used 1169 vCPU-hours."]}}